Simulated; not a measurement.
{"formula": "CoGa", "space_group": "Pm-3m", "property": "surface energy and work function", "of": {"face": "(1 1 1)", "termination": "half a plane of Co, with Ga at 0.82 Å beneath it as cut"}, "method": {"name": "r²SCAN on a slab", "program": "dft", "known_error": "In our r²SCAN tests on four faces of Fe and Ni, work functions were 0.25 to 1.0 eV too low, and Fe's mean surface energy matched measurement; other magnets' are untested."}, "notes": ["The slab was started in the crystal's magnetic order, and no other was tried at the face.", "The surface stress is rough: in our test on one face of a metal, it went from 0.8 to 1.9 N/m with the mesh and the thickness.", "The moments are sizes, for each element's outermost atoms, however deep those lie. Each is within a sphere whose radius is about 0.4 of its atom's shortest bond, so a change in that bond at the face changes the value by that alone.", "The cut leaves half of one plane on each side, and a face that ends in a whole plane can have very different values.", "The slab is bare and stoichiometric. A learned potential (PET-OMat) chose its cut and starting positions, from which r²SCAN relaxed it. A reconstruction may have been missed, and no other thickness was tried.", "The remaining notes are on the crystal's structure and ground state.", "r²SCAN can give a metal moments that are too large, or that the real one lacks, and can choose the wrong order."], "caution": "The crystal's structure or ground state is in some doubt; see the notes after the results.", "values": {"surface_energy_J_per_m2": 1.79, "work_function_eV": 4.54, "tensile_surface_stress_averaged_over_directions_N_per_m": 3.0, "outer_atoms_move_out_from_slab_middle_A": {"Co": -0.28}, "moment_within_spheres_of_topmost_atoms_μB": {"Co": 1.85}, "their_moment_within_spheres_in_the_crystal_μB": {"Co": 0.72}}, "structure": {"cell": {"a": 2.856}, "sites": [["Co", "1a", 0, 0, 0], ["Ga", "1b", 0.5, 0.5, 0.5]], "relaxed_in": "r²SCAN", "starting_structure": "a measured one from the Crystallography Open Database", "slab": {"atoms": 28, "thickness_A": 11.5, "surface_cell": {"a": 4.08, "b": 6.93, "gamma": 90.0}}}, "ground_state": {"method": "r²SCAN", "program": "dft", "energy_above_hull_meV_per_atom": 0, "magnetic_order": "antiferromagnetic"}, "notes_on_the_results": {"notes": ["The cut breaks 42.5 Co–Ga (2.47 Å), 21.2 Co–Co (2.80 to 2.88 Å) and 21.2 Ga–Ga (2.80 to 2.88 Å) bonds per nm², for the two new faces together.", "Another cut of this face gives 2.0 J/m², as the mean of its two sides.", "The remaining notes are on the crystal's structure and ground state.", "In its magnetic order, a distortion strains the crystal by up to 1.9%, which is averaged out in the structure that is given."]}, "run_times": {"this_property": ["The learned potential PET-OMat, first guess at the structure, which DFT may not use (4 atoms): 11 s on 4 vCPUs (AMD EPYC).", "The learned potential PET-OMat, screening and relaxations of candidate slabs, 3 runs (at most 96 atoms): from 28 s (1 face) to 38 s (7 faces) on 16 vCPUs, summing to 95 s.", "r²SCAN relaxation in a fixed cell, 4 runs (spin-polarised, cell with vacuum): from 2.9 min (24 atoms, 81 k-points, 4 steps) to 17 min (28 atoms, 54 k-points, 6 steps) on 16 vCPUs (AMD EPYC), summing to 33 min.", "r²SCAN single point, 5 runs (spin-polarised): from 45 s (8 atoms, 2,352 k-points) to 13 min (28 atoms, 112 k-points, cell with vacuum) on 16 vCPUs, summing to 28 min.", "r²SCAN single point, 2 runs (4 atoms, 4,480 k-points, spin-polarised): 3.6 to 5.1 min each on 4 vCPUs (AMD EPYC).", "Together these used 17 vCPU-hours.", "These runs were for 4 cuts of its faces together."]}}